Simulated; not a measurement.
{"formula": "C14H14Mn2N2O16P2", "space_group": "P-1", "property": "magnetocrystalline anisotropy and orbital moments", "method": {"name": "r²SCAN with spin–orbit coupling, in the projected form, by second variation", "program": "dft", "known_error": "On insulators with first-row d³ or high-spin d⁵ ions in our tests, it missed the measured anisotropy by up to 0.35 meV per magnetic atom. On eight of those in the DFT code, second variation missed by up to 0.13 meV, which was half of that crystal's measured value, and gave the wrong sign for one with a tiny anisotropy. r²SCAN has no unique form for spins that can tilt. On 60 random magnets with small cells, in the DFT code but with older PAW data and coarser k-meshes, the spin–orbit part in its multicollinear form, which we trust less, differed from the projected form's by a median of 21%, and had the other sign for 6. In the projected form, second variation came within 10% of self-consistent runs for 56 of the 58 of those that had both."}, "notes": ["The anisotropy is for 0 K, and includes the dipolar energy.", "An element's sites are numbered as they come in the structure.", "The remaining notes are on the crystal's structure and ground state.", "Without a U, the gap in r²SCAN+rVV10 of a compound with moments on an open d shell can be several times too narrow.", "r²SCAN+rVV10 can choose the wrong magnetic order, or give one to a crystal that really has none."], "structure": {"cell": {"a": 5.988, "b": 6.634, "c": 12.915, "alpha": 92.47, "beta": 95.69, "gamma": 106.72}, "sites": [["N", "2i", 0.0303, 0.2708, 0.4119], ["H", "2i", 0.0036, 0.8144, 0.206], ["H", "2i", 0.1242, 0.8151, 0.7393], ["H", "2i", 0.1753, 0.3502, 0.5664], ["H", "2i", 0.1941, 0.3562, 0.3862], ["H", "2i", 0.1939, 0.8331, 0.3649], ["H", "2i", 0.3883, 0.0764, 0.9177], ["H", "2i", 0.5069, 0.0124, 0.6847], ["Mn", "2i", 0.2211, 0.4046, 0.0377], ["C", "2i", 0.0173, 0.268, 0.515], ["C", "2i", 0.1534, 0.8272, 0.6581], ["C", "2i", 0.1905, 0.8362, 0.4483], ["C", "2i", 0.3643, 0.936, 0.6252], ["C", "2i", 0.3651, 0.4387, 0.7997], ["C", "2i", 0.3876, 0.9423, 0.5186], ["C", "2i", 0.4151, 0.4797, 0.2584], ["P", "2i", 0.2522, 0.9187, 0.0898], ["O", "2i", 0.129, 0.9468, 0.1877], ["O", "2i", 0.1362, 0.703, 0.0316], ["O", "2i", 0.1752, 0.3451, 0.7472], ["O", "2i", 0.2204, 0.4214, 0.2022], ["O", "2i", 0.261, 0.0977, 0.0198], ["O", "2i", 0.4014, 0.4729, 0.8982], ["O", "2i", 0.4443, 0.479, 0.3557], ["O", "2i", 0.4911, 0.0673, 0.8618]], "relaxed_in": "r²SCAN+rVV10", "starting_structure": "a measured one from the Crystallography Open Database"}, "values": {"anisotropy_constant_MJ_per_m3": 0.031, "anisotropy_energy_meV_per_magnetic_atom": 0.046, "easy_axis": "[−0.99 1 −0.32]", "hard_axis": "[1 0.58 −0.23]", "direction_is_clear_of_the_known_error": false}, "ground_state": {"method": "r²SCAN+rVV10", "program": "dft", "energy_above_hull_meV_per_atom": 143, "magnetic_order": "antiferromagnetic"}, "notes_on_the_results": {"notes": ["In the calculated order, spins are parallel out to 3.33 Å, and opposed in all of the Mn–Mn pairs at 3.47 Å. The real crystal's pattern can be another.", "Spin–orbit coupling is added to the collinear state by second variation. In r²SCAN the spin moments within atomic spheres are Mn ±4.21, O2 ±0.04 μB. Without spin–orbit coupling, and on a rough k-mesh, the gap is about 0.4 eV.", "The easiest direction comes out as [−0.99 1 −0.32]. Spins along [0.54 1 0.65] cost 0.046 meV per magnetic atom more, and along [1 0.58 −0.23], the hardest, 0.100. The barrier between the first two is K = 0.0305 MJ/m³. K is less than semilocal functionals usually miss by in an insulator, so which direction is easier isn't settled.", "In meV per magnetic atom, the energy along [0.54 1 0.65] less that along [−0.99 1 −0.32] is made of +0.0105 from spin–orbit coupling in second variation and +0.0359 from the dipolar fields between the atoms (without a sample's shape). Half the change in each element's spin–orbit energy is N +0.0000, H +0.0000, Mn +0.0111, C −0.0002, P −0.0002, O −0.0002. That splits what two elements cause together equally between them, and would add up to the first part if second order were exact.", "Orbital moments projected on orthogonalised (Löwdin) atomic orbitals are all under 0.002 μB.", "The dipolar part is summed over the spin density of the run without spin–orbit coupling. It leaves out each atom's field on itself, taking an atom to be all the points that lie nearest to it. With touching spheres as the atoms, it would be +0.0346 meV per magnetic atom, in place of +0.0359.", "In its projected form, r²SCAN sees the spin density only along the direction that is being tested, so a tilt of the spins away from that direction has no exchange field.", "The finest k-mesh has 144 points, with a smearing of 0.05 eV. The directions are compared by their free energies at that smearing. The PAW data and the cutoff, of 594 eV, are the defaults of the DFT code."]}, "run_times": {"this_property": ["r²SCAN single point (100 atoms, 18 k-points, spin-polarised): 21 s on 16 vCPUs (Intel Xeon).", "NumPy and SciPy, dipolar sum over the spin density: 44 s on 16 vCPUs (Intel Xeon).", "r²SCAN single point with force-theorem magnetic anisotropy, continued from the converged state, 2 runs (100 atoms, 18 k-points, spin-polarised): 1.9 min and 7.4 min (144-point k-mesh for the non-self-consistent bands) on 16 vCPUs (Intel Xeon).", "Together these used 2.8 vCPU-hours."]}}